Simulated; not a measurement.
{"formula": "Ba2La4CuPtO10", "space_group": "Cmmm", "property": "magnetic ground state among collinear orders", "method": {"name": "r²SCAN", "program": "dft", "known_error": "On insulators without a U in our tests, it told rightly whether a magnet has a net moment or is an antiferromagnet in 124 of 135, missed measured ordered moments by 0.4 μB on average, and gave an order to 9 of 22 that really have none. Its competing phases and elements may have used one too. Put on one zero, their energies agreed within 0.13 meV per atom in nine of ten, but about one magnetic run in fifty ended in another state."}, "notes": ["The moments are spins alone, and a site's is that within a sphere whose radius is about 0.4 of its atom's shortest bond.", "A label such as O2 counts that element's sites, in the structure's order.", "The values with spin–orbit coupling rest on a further run, with no atom moved and the spins started along c. All the others leave it out.", "r²SCAN binds monovalent Cu in oxides too weakly against divalent Cu and the metal, by about 0.1 eV for each Cu atom in our test against measurement. So it makes Cu₂O unstable against CuO and Cu, though the real one is stable."], "caution": "Some of these results are doubtful; see the notes after them.", "structure": {"cell": {"a": 9.699, "b": 9.761, "c": 5.899}, "sites": [["Ba", "4e", 0.25, 0.25, 0], ["La", "4h", 0.1725, 0, 0.5], ["La", "4j", 0, 0.3229, 0.5], ["Cu", "2a", 0, 0, 0], ["Pt", "2b", 0.5, 0, 0], ["O", "4f", 0.25, 0.25, 0.5], ["O", "8n", 0, 0.1374, 0.2391], ["O", "8o", 0.3561, 0, 0.2441]], "relaxed_in": "r²SCAN", "starting_structure": "a calculated one from the Materials Project"}, "values": {"magnetic_order": "ferromagnetic", "kind_of_order_is_decided_in_this_method": false, "net_moment_μB_per_formula_unit": 1.0, "magnetisation_T": 0.042, "site_moments_μB": {"Cu": 0.61, "O2": 0.1}, "with_spin_orbit": {"sizes_of_spin_moments_μB": {"Cu": 0.61}, "net_spin_moment_μB_per_formula_unit": 1.0}, "without_it_on_the_same_k_points": {"sizes_of_spin_moments_μB": {"Cu": 0.61}, "net_spin_moment_μB_per_formula_unit": 1.0}, "list_of_orders": [{"order": "spins opposed in none of the Cu–Cu pairs at 5.90 Å and half at 6.88 Å", "energy_meV_per_magnetic_atom": -0.1}, {"order": "parallel spins", "energy_meV_per_magnetic_atom": 0}, {"order": "spins opposed in none of the Cu–Cu pairs at 5.90 Å and all at 6.88 Å", "energy_meV_per_magnetic_atom": 0.0}, {"order": "spins opposed in all of the Cu–Cu pairs at 5.90 Å and all at 6.88 Å", "energy_meV_per_magnetic_atom": 0.2}]}, "ground_state": {"method": "r²SCAN", "program": "dft", "energy_above_hull_meV_per_atom": 1}, "notes_on_the_results": {"notes": ["By their coarse meshes of k-points, the list's energies can be several meV off.", "The lowest orders that were compared lie within 1 meV per magnetic atom of each other, so in this method the crystal would order only below about 10 K, if at all, unless other pairs of spins couple more strongly.", "The magnetic order is undecided, since the lowest states are too close to rank with confidence. One of them has opposed spins and no net moment, and the values are for another.", "This is the lowest state found from seven collinear starts. The list's distances and energies, per Cu, are from rougher runs with fewer k-points, on the structure relaxed from parallel spins. With the full k-points, and relaxed only where that promised a gain, the best other state lies within 0.1 meV per Cu of it. The gap depends on the order: in r²SCAN and on the same k-points, another state, with opposed spins and no net moment, has a gap that is 0.05 eV wider. The list leaves out further states, from +0.3 up.", "Without a U, the gap in r²SCAN of a compound with moments on an open d shell can be several times too narrow."]}}